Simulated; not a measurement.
{"formula": "Ni2RhZn", "space_group": "Cmmm", "property": "Bader charges", "method": {"name": "r²SCAN, with Bader's analysis of the density", "program": "our DFT code", "known_error": "In our tests on over 100 crystals, our DFT code's and VASP's mean charges of an element differed by 0.01 e in the median, and by about 0.3 e at most, in perchlorates, where our DFT code's match a calculation with all the electrons."}, "notes": ["A Bader charge is not an oxidation state: in a salt it's usually smaller, and in an alloy it also counts how the atoms share the space.", "Our own script averages the atoms' charges, and gives any maximum of the density on a bond between two like atoms of a non-metal or metalloid to those atoms.", "Electrons between the atoms, as in an electride, count as an atom's unless the density has a maximum there."], "caution": "The crystal's structure or ground state is in some doubt; see the notes after the results.", "structure": {"cell": {"a": 5.118, "b": 7.182, "c": 2.599}, "sites": [["Ni", "4e", 0.25, 0.25, 0], ["Rh", "2c", 0.5, 0, 0.5], ["Zn", "2d", 0, 0, 0.5]], "relaxed_in": "r²SCAN", "starting_structure": "a calculated one from the Alexandria database"}, "values": {"mean_charges_e": {"Ni": 0.0, "Rh": -0.36, "Zn": 0.36}, "mean_basin_volumes_Å3": {"Ni": 11.1, "Rh": 14.7, "Zn": 10.8}}, "ground_state": {"method": "r²SCAN", "program": "our DFT code", "energy_above_hull_meV_per_atom": 98, "magnetic_order": "ferromagnetic", "kind_of_order_is_decided_in_this_method": false}, "notes_on_the_results": {"notes": ["The remaining notes are on the crystal's structure and ground state.", "The magnetic order is undecided, since the lowest states are too close to rank with confidence. DFT often gives a metal weak moments that the real one lacks, so this one's may not be real."]}, "run_times": {"this_property": ["Our DFT code, r²SCAN single point with Bader charges (4 atoms, 4,732 k-points, spin-polarised): 46 s on 16 vCPUs (AMD EPYC)."]}}